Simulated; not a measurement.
{"formula": "LiSrRhH6", "space_group": "F-43m", "property": "spin–orbit splittings at the band edges", "method": {"name": "r²SCAN with spin–orbit coupling", "program": "our DFT code", "known_error": "In our tests on 11 semiconductors with no atom heavier than tellurium, r²SCAN's split-off energies were typically 5% under the measured ones (in Carrier and Wei, arXiv:cond-mat/0403409), while its gaps are usually too narrow, and its spin splittings have had only one test against measurement (Sakano et al., arXiv:1205.3005)."}, "notes": ["The bands, and so the gap, were made self-consistent with spin–orbit coupling, with no atom moved.", "The remaining notes are on the crystal's structure and ground state.", "The gap in r²SCAN is typically 20 to 30% too narrow, by our tests."], "values": {"r²SCAN_gap_without_the_coupling_eV": 3.51, "r²SCAN_gap_with_the_coupling_eV": 3.4, "valence_top_at": "W", "conduction_bottom_at": "X", "valence_split_off_energy_eV": 0.19, "valence_spin_splitting_meV": 37, "conduction_spin_splitting_meV": 0, "conduction_spin_splitting_coefficient_α_eV_Å": "under 0.05"}, "structure": {"cell": {"a": 7.294}, "sites": [["Li", "4a", 0, 0, 0], ["Sr", "4b", 0.5, 0.5, 0.5], ["Rh", "4c", 0.25, 0.25, 0.25], ["H", "24g", 0.0233, 0.25, 0.25]], "relaxed_in": "r²SCAN", "starting_structure": "a calculated one, made by putting other elements into a structure from the Materials Project or the Crystallography Open Database and relaxing it with the learned potential PET-OMat"}, "ground_state": {"method": "r²SCAN", "program": "our DFT code", "energy_above_hull_meV_per_atom": 0, "magnetic_order": "none"}, "repeats": [{"of": "a study of the band edges with spin–orbit coupling", "report": ["VASP calculated the crystal again in r²SCAN with spin–orbit coupling, self-consistently and with no atom moved. VASP's levels were taken at the k-points of our DFT code's edges. The bands without the coupling are our DFT code's, and so is the finding of which levels have opposed spins.", "Band gap with the coupling: 3.39 eV, indirect, from W to X. At the conduction edge's k-point the direct gap is only 37 meV wider.", "Without the coupling, the valence edge at W has three levels within 103 meV. With it, the second pair of levels there lies 168 meV lower than the first, and the third 240 meV lower. That fits one threefold level which the crystal field has split, with a split-off energy of 193 meV, though the levels' orbitals weren't examined. The coupling has the reverse of its sign in p orbitals, so papers often give this energy a minus sign.", "Without the coupling, the conduction edge isn't a threefold level that lies clear of the other bands, so it gets no split-off energy.", "Spins at the valence edge: the band's two branches lie 38 meV apart. The edge is a valley away from the k-points at which time reversal makes them meet, so it has no linear coefficient.", "Spins at the conduction edge: the band's two branches lie within 1 meV of each other. Near X they have no splitting that is linear in k, or one with a coefficient under 0.05 eV Å. The fit gives about 0.037, which is too small for this tool to resolve."]}], "notes_on_the_results": {"notes": ["Without the coupling, the valence edge at W has three levels within 103 meV. With it, the second pair of levels there lies 166 meV lower than the first, and the third 239 meV lower. That fits one threefold level which the crystal field has split, with a split-off energy of 191 meV, though the levels' orbitals weren't examined. The coupling has the reverse of its sign in p orbitals, so papers often give this energy a minus sign.", "Without the coupling, the conduction edge isn't a threefold level that lies clear of the other bands, so it gets no split-off energy.", "Spins at the valence edge: the band's two branches lie 37 meV apart. The edge is a valley away from the k-points at which time reversal makes them meet, so it has no linear coefficient. Of such points the band comes nearest to the edge at X, 37 meV lower, near which its branches part by 2αk, with α of 0.05 eV Å across [1 0 0] and next to nothing along it.", "Spins at the conduction edge: the band's two branches lie within 1 meV of each other. Near X they have no splitting that is linear in k, or one with a coefficient under 0.05 eV Å. The fit gives about 0.036, which is too small to be resolved here."]}, "run_times": {"this_property": ["Our DFT code, r²SCAN+SOC single point with band energies (9 atoms, 5×5×5 k-mesh, with a search for the band edges over many further k-points): 7 s on 16 vCPUs (AMD EPYC)."]}}